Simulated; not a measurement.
{"formula": "NiRh6Pt5", "space_group": "Immm", "property": "orbital make-up of the electronic states", "method": {"name": "r²SCAN, with Löwdin's projections of the states", "program": "our DFT code", "known_error": "In our tests on 61 crystals, our DFT code and VASP agreed within 0.05 eV on a centre and 1 point on a share nine times in ten, but another choice of orbitals often changes a share by 10 to 60% of itself, and typically moves a centre by 0.1 eV, or by 0.3 for an early metal's d and 0.7 for a metal's p."}, "notes": ["Our DFT code projects the states on free atoms' orbitals, made orthogonal by Löwdin's method, and our own script averages over energy, so counts and shares are approximate.", "A shell's centre is the mean energy of the middle 80% of its filled states, over all its element's atoms, and its marks are the means around their 10% and 90% points. Its count includes its share of the bonds, so a formally empty shell has one too.", "Energies are from the Fermi level, and states are counted down to −12 eV. A shell may have gaps between its marks, so its centre is a mean and needn't be a level. Weight in a distant band can pull a mark far out, and the centre too.", "Densities of states are of both spins, and are converged to about 5%, except beside narrow peaks and in dips. Those at the Fermi level are averaged over about 0.1 eV, so beside a steep edge they take in its tail.", "The rest of the states lies in shells that aren't named, such as most elements' outer s, or in no orbital, as between the atoms. Most metals' empty p shells aren't projected on, so their neighbours' counts and shares take in part of that weight.", "These states are calculated without spin–orbit coupling, which would split Pt 5d.", "The remaining notes are on the crystal's structure and ground state.", "r²SCAN can give a metal moments that are too large, or that the real one lacks, and can choose the wrong order."], "values": {"filled_shells": {"Ni 3d": {"electrons_per_atom": 8.6, "centre_eV": -2.33, "lower_mark_eV": -4.4, "upper_mark_eV": -0.7}, "Rh 4d": {"electrons_per_atom": 8.2, "centre_eV": -2.83, "lower_mark_eV": -5.7, "upper_mark_eV": -0.5}, "Pt 5d": {"electrons_per_atom": 8.8, "centre_eV": -3.87, "lower_mark_eV": -6.1, "upper_mark_eV": -1.0}}, "states_at_the_fermi_level_per_eV_per_atom": 1.38, "mean_states_per_eV_per_atom_in_ranges_from_the_fermi_level": {"−1.5 to 0 eV": 1.33, "−0.3 to 0 eV": 1.31, "0 to 0.3 eV": 1.42, "0 to 1.5 eV": 0.83}, "shares_at_the_fermi_level_percent": {"Rh 4d": 56, "Pt 5d": 32, "Ni 3d": 8, "the rest": 4}, "states_at_the_fermi_level_per_eV_per_atom_of_its_element": {"Ni 3d": 1.26, "Rh 4d": 1.56, "Pt 5d": 1.05}}, "structure": {"cell": {"a": 3.839, "b": 7.723, "c": 11.508}, "sites": [["Ni", "2a", 0, 0, 0], ["Rh", "4h", 0, 0.2565, 0.5], ["Rh", "8l", 0, 0.2465, 0.1651], ["Pt", "2d", 0.5, 0, 0.5], ["Pt", "4i", 0, 0, 0.3347], ["Pt", "4j", 0.5, 0, 0.1625]], "relaxed_in": "r²SCAN", "starting_structure": "a calculated one from the Alexandria database"}, "ground_state": {"method": "r²SCAN", "program": "our DFT code", "energy_above_hull_meV_per_atom": 29, "magnetic_order": "ferromagnetic"}, "notes_on_the_results": {"notes": ["Within 1.5 eV of the Fermi level the density of states, per eV and atom and averaged over about 0.1 eV, is highest (1.48) at −1.00 eV. Within 1.5 eV of the Fermi level it is lowest (0.26) at +1.45 eV."]}, "run_times": {"this_property": ["Our DFT code, r²SCAN single point with density of states (12 atoms, 10×10×10 k-mesh, 19×19×19 k-mesh for the density of states, spin-polarised): 8.1 min on 16 vCPUs (Intel Xeon)."]}}